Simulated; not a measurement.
{"formula": "Y4NiSeS2", "space_group": "P2/m", "property": "electric field gradients and quadrupole couplings", "method": {"name": "r²SCAN", "program": "our DFT code", "known_error": "In our tests on 74 crystals, 83 quadrupole couplings of various elements lay typically 10% from the measured ones, and within 25% four times in five, though small ones can be far off."}, "notes": ["The gradients are for atoms at rest. Vzz is the tensor's principal value of largest size. A coupling is the size of eQVzz/h, for the isotope's tabulated quadrupole moment Q (Stone, IAEA, INDC(NDS)-0833, 2021). A site's number counts its element's sites in the structure's order.", "The gradient at Ni is less sure than the known error says. In our repeats of gradients over 0.3 × 10²¹ V/m² that passed our other checks, our DFT code's and VASP's sizes differed by over a quarter at 17 of 48 sites of Ni and 12 of 44 of Ir, against 4% of all others."], "caution": "Some of these results are doubtful; see the notes after them.", "structure": {"cell": {"a": 6.933, "b": 3.888, "c": 6.97, "beta": 108.88}, "sites": [["Y", "2m", 0.2538, 0, 0.7637], ["Y", "2n", 0.2392, 0.5, 0.232], ["Ni", "1a", 0, 0, 0], ["Se", "1f", 0, 0.5, 0.5], ["S", "1e", 0.5, 0.5, 0], ["S", "1g", 0.5, 0, 0.5]], "relaxed_in": "r²SCAN", "starting_structure": "a calculated one from the Alexandria database"}, "values": {"sites": {"Y1": {"Vzz_1e21_V_per_m2": -2.87, "asymmetry": 0.52}, "Y2": {"Vzz_1e21_V_per_m2": -1.18, "asymmetry": 0.34}, "Ni": {"Vzz_1e21_V_per_m2": -4.48, "asymmetry": 0.67, "isotope": "61Ni", "quadrupole_coupling_size_MHz": 17.6, "highest_NQR_line_MHz": 9.4}, "Se": {"Vzz_1e21_V_per_m2": 2.65, "asymmetry": 0.45}, "S1": {"Vzz_1e21_V_per_m2": -1.27, "asymmetry": 0.79, "Vzz_axis": "at 68° to its shortest bond (to Y)", "isotope": "33S", "quadrupole_coupling_size_MHz": 2.13, "highest_NQR_line_MHz": 1.17}, "S2": {"Vzz_1e21_V_per_m2": 1.16, "asymmetry": 0.11, "Vzz_axis": "at 19° to its shortest bond (to Y)", "isotope": "33S", "quadrupole_coupling_size_MHz": 1.95, "highest_NQR_line_MHz": 0.978}}}, "ground_state": {"method": "r²SCAN", "program": "our DFT code", "energy_above_hull_meV_per_atom": 60, "magnetic_order": "none"}, "notes_on_the_results": {"notes": ["By Löwdin's projections, S1's p orbital along the axis of Vzz holds 1.58 electrons, and the two across it 1.58 each on average; S2's p orbital along the axis of Vzz holds 1.58 electrons, and the two across it 1.60 each on average. These counts move charge from anions to cations, so they compare only between sites with like neighbours, and to about 0.03 electron. In our tests an imbalance of under 0.2 electron followed the gradient poorly.", "At Y1, Y2, Ni and Se, a coarser mesh of k-points may change the gradient by up to a quarter, or by 0.04 × 10²¹ V/m² where it is small."]}, "run_times": {"this_property": ["Our DFT code, r²SCAN single point with electric field gradients, 2 runs (8 atoms): 20 s (1,008 k-points) and 38 s (2,200 k-points) on 16 vCPUs (AMD EPYC).", "Our DFT code, r²SCAN single point (8 atoms, 490 k-points): 14 s on 16 vCPUs (AMD EPYC).", "Together these used 19 vCPU-minutes."]}}